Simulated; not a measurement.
{"step": "MoCl4* → MoCl3* + Cl*", "covered_by": "B*, 26 in the cell, or 23.2 a nm²", "face": "Mo(110)", "about": "Part of a network of reactions for the thermal atomic layer deposition of Mo on itself. The slab was cut from the crystal at rev-vdW-DF2's lattice (a = 3.149 Å), and is 6.7 Å thick, with its lowest 50% of atoms held. In rev-vdW-DF2's tests of this slab with Cl, CO and an adatom, a finer k-mesh than the energies' moved an energy of adsorption by up to 0.03 eV (1.5%), a wider cell (where the site was the same) by 0.02 eV (0.8%), and more held layers by 0.02 eV (0.9%), where the percentages are of those energies' mean size. ", "method": "Plane-wave PAW DFT in our DFT code. rev-vdW-DF2 made the structures and vibrations, from starts that learned potentials proposed, and r²SCAN+rVV10, optB88-vdW and RPBE are single points on those structures. optB88-vdW is close kin to rev-vdW-DF2, so their agreement shows little. RPBE has no dispersion, so it binds large fragments too weakly, to the slab and to each other. A star marks what is adsorbed. Energies are electronic, with no zero-point energy unless they say so. PET-MAD ran with D3 dispersion. The slab is Mo64, with its lowest 32 atoms held, in a cell of 1.12 nm² by 25 Å, with a dipole correction. Its k-mesh is 2×2 shifted for structures and 3×3 for energies, which are extrapolated from a Gaussian smearing of 0.2 eV. Each energy had a search for lower electronic states. rev-vdW-DF2's also tested for a magnet, and the other methods have spin only where it found one. In a bond or a structure the slab's atoms are marked (s) and the layer's (l), and z is from the slab's highest atom under the layer alone. Atoms count as bonded within 1.22 times the sum of their covalent radii plus 0.1 Å, and hollows of different stacking aren't told apart. Wavenumbers are with the slab held still, so by the reduced mass the stretch of a bond to one of its atoms is too low, by up to about half where that atom is much the lighter. The layer is held still too, so the stretch of a heavy atom's bond to one of its light atoms can be several times too low. The layer serves as the surface. Its atoms stay near their places in the lowest arrangement found in which all touch the slab, and none of the slab's moves by over about 1.8 Å. Each energy is taken against that layer alone. Whatever the equation names is added to the whole layer. Whether such a layer would form, or last at a process's temperature, isn't tested here. Each reactant and product is at its lowest found, in a cell of its own with the whole layer.", "the_layer_alone_in_rev-vdW-DF2": {"copies_by_their_bonds": {"B to 3 Mo": 22, "B to 4 Mo": 4}, "contacts_of_bonding_length_between_copies": {"B–B": 40}}, "search": "The learned potential PET-MAD began 18 scans and 40 guesses with the bonds half made, and refined the lowest. DFT tried 1 of its lowest paths, and a lower one may exist. Moves between sites are taken to be faster than the step.", "known_errors": ["Against 15 barriers of small molecules on Ru, Rh, Ir and NiAl, derived from measurements (three are those of functionals that match molecular beams, one of them RPBE), the mean absolute error was 0.41 eV (46% of the mean size) in rev-vdW-DF2, 0.50 (55%) in r²SCAN+rVV10, 0.35 (39%) in optB88-vdW and 0.16 (18%) in RPBE. On average rev-vdW-DF2 put the 7 from the gas 0.56 eV (77%) too low, the 5 splittings on the surface 0.29 eV (31%) too low and the 3 recombinations 0.28 eV (22%) too high. In rev-vdW-DF2, 29 differences between them of over 0.2 eV (0.87 on average) were 58% off, and 86% had the right sign. So rev-vdW-DF2 missed our pass mark (0.2 eV and 25%, with differences under 50% off and 85% right in sign). RPBE met it. Trends between faces are barely tested. No measured case had a halogen, a precursor or a large ligand, or was on Mo or a silicide.", "In all 26 whole reactions that were checked against tabulated enthalpies (of metal halides, carbonyls and RuO₄), all four methods put the way from the gaseous precursor to the film too far uphill, by a mean 1.6 to 1.9 eV a molecule (47% to 57% of the mean size). Their spread doesn't show this error, and how it's shared among the steps is unknown.", "That check is of clean faces. Among spectators only two values were checked, water's binding among O on Ru and CO's barrier to burning among O on Rh (with 0.44 of a layer, against the measured 0.5), and the mean absolute error was 0.18 eV (20% of the mean size) in rev-vdW-DF2, 0.33 (37%) in r²SCAN+rVV10, 0.18 (21%) in optB88-vdW and 0.27 (30%) in RPBE. These are too few for a pass.", "A lower arrangement may exist. A fragment that is no step's reactant has seldom had such a start.", "Of 161 random states and tops on covered faces, a search twice as long from another seed found one lower by over 0.1 eV for 29 (18%), by 1.12 eV at most, and only a higher one for 25. It found one for 1 of the 2 that had none.", "In 14 random cases with no spin in the narrower cells, VASP's r²SCAN+rVV10 gave the saddles' heights over their two ends within 0.008 eV of this program's on average (1.0% of their mean size), and 0.04 eV at worst."], "outcome": "The top is a saddle that was converged on DFT's forces, with a negative curvature along its mode. DFT relaxations from its two sides gave the structures before and after it. Those could stop at 0.05 eV/Å, so either may be a shelf and no true minimum.", "top_above_the_reactants_eV": {"covered": {"rev-vdW-DF2": 0.82, "r²SCAN+rVV10": 0.98, "optB88-vdW": 0.77, "RPBE": 0.74, "range": "0.24 eV, 29% of their mean size (0.21 eV without RPBE)"}, "clean": {"rev-vdW-DF2": 0.17, "r²SCAN+rVV10": 0.18, "optB88-vdW": 0.17, "RPBE": 0.16}}, "top_above_the_free_molecule_eV": {"covered": {"rev-vdW-DF2": -3.05, "r²SCAN+rVV10": -2.67, "optB88-vdW": -2.86, "RPBE": -1.29, "range": "1.76 eV, 71% of their mean size (0.38 eV without RPBE)", "signs": "agree"}, "clean": {"rev-vdW-DF2": -5.58, "r²SCAN+rVV10": -5.73, "optB88-vdW": -5.47, "RPBE": -3.43}}, "rise_of_the_top_from_the_clean_face_eV": {"rev-vdW-DF2": 2.52, "r²SCAN+rVV10": 3.06, "optB88-vdW": 2.61, "RPBE": 2.15, "range": "0.91 eV, 35% of their mean size (0.54 eV without RPBE)", "signs": "agree"}, "rates": {"about": "By transition-state theory, at kT/h over the highest in free energy of the top and the two sides, with no tunnelling, diffusion or count of equivalent paths. Where two fragments meet, a constant is per site, and is to be multiplied by both coverages. The adsorbate's atoms vibrate harmonically on a rigid slab, with imaginary modes and those under 50 cm⁻¹ raised to that, which understates the entropy of what is loosely bound. They leave out the layer's own vibrations and the entropy of its arrangements. The products apart have no energy here, so no rise to them is counted.", "°C": [200, 300, 400], "forward": {"rev-vdW-DF2_zero_point_change_to_the_top_eV": -0.02, "rev-vdW-DF2_prefactor_over_the_top_at_300_°C_per_s": "1.6e+13", "log10_rate_constant_per_s": {"rev-vdW-DF2": [4.7, 6.2, 7.3], "r²SCAN+rVV10": [3.0, 4.8, 6.1], "optB88-vdW": [5.2, 6.7, 7.6], "RPBE": [5.5, 6.9, 7.8], "range": [2.5, 2.1, 1.7], "range_without_RPBE": [2.2, 1.9, 1.5]}}, "from_the_gas": {"about": "Of an ideal gas that is trapped at every collision, and then either leaves or takes this step, on 15 sites a nm².", "collisions_per_site_and_s_at_10_Pa": [5200.0, 4800.0, 4400.0], "log10_chance_per_collision": {"rev-vdW-DF2": [0.0, 0.0, 0.0], "r²SCAN+rVV10": [0.0, 0.0, 0.0], "optB88-vdW": [0.0, 0.0, 0.0], "RPBE": [0.0, 0.0, 0.0], "range": [0.0, 0.0, 0.0], "range_without_RPBE": [0.0, 0.0, 0.0]}}}, "in_rev-vdW-DF2": {"apart": {"MoCl4*": "Mo to 6 B and 1 Mo; Cl to 1 B (×2)", "Cl*": "Cl to 1 B"}, "along_the_path": {"before": {"eV_against_the_top_on_the_structures_mesh": -0.8, "parting_Mo1–Cl3_Å": 2.58, "bonded": "Mo to 6 B and 1 Mo; Cl to 1 B (×2)"}, "top": {"eV_against_the_top_on_the_structures_mesh": 0.0, "parting_Mo1–Cl3_Å": 3.51, "bonded": "Mo to 6 B and 1 Mo; Cl to 1 B (×2)"}, "after": {"eV_against_the_top_on_the_structures_mesh": -1.11, "parting_Mo1–Cl3_Å": 4.77, "bonded": "Mo to 6 B and 1 Mo; Cl to 1 B (×2)"}}, "at_the_top": {"bonds_to_the_slab_Å": {"Mo1–B(l)": [2.19, 2.2, 2.25, 2.25, 2.32, 2.32], "Mo1–Mo(s)": [3.04], "Cl3–B(l)": [2.31], "Cl4–B(l)": [1.83]}, "own_bonds_Å": {"Mo1–Cl2": 2.32, "Mo1–Cl5": 2.33}, "bader_charge_e": -0.53, "bader_charges_e": {"Mo1": 1.38, "Cl2": -0.46, "Cl3": -0.39, "Cl4": -0.6, "Cl5": -0.46}, "work_function_eV": {"the_layer_alone": 5.95, "with_it": 6.52}, "wavenumbers_cm-1": "157i 47 59 64 106 129 134 142 160 190 210 246 329 338 366", "structure_Å": "Mo1 0.00 0.00 2.99; Cl2 1.09 1.24 4.63; Cl3 2.87 -2.03 3.03; Cl4 -2.55 1.80 3.19; Cl5 -0.81 -1.44 4.63; Mo(s) -0.17 0.12 -0.04; B(l) 1.54 0.82 1.57; B(l) 0.11 1.85 1.60; B(l) -0.26 -1.72 1.57; B(l) -1.71 -0.72 1.60; B(l) 1.38 -0.98 1.60; B(l) -1.52 1.08 1.86"}}, "notes": ["Where a top lies below the reactants or the products, the barrier is only the rise to the higher of those."], "doubts": ["Some of these results are doubtful; see the notes after them."], "notes_on_the_results": {"doubts": ["In rev-vdW-DF2 1 of 2 starts of MoCl4* didn't stay as they were. The lowest of those became MoCl3* + Cl*, 1.50 eV above the given state, which may be short-lived.", "In rev-vdW-DF2 4 of 5 starts of MoCl4* on the clean face didn't stay as they were. The lowest of those became MoCl2* + 2 Cl*, 0.98 eV below the given state, which may be short-lived.", "On PET-MAD 63 of 64 starts of MoCl4* on the clean face broke up, so it may split as it lands. Its state is only the lowest that stayed whole."]}, "run_times": ["a search for a fragment's layers with the learned potential PET-MAD (90 atoms): 1,291 s on 16 vCPUs (AMD EPYC).", "anneals by molecular dynamics, and relaxations with a learned potential, and not DFT (90 atoms): 108 s on one shared H100.", "relaxations with a learned potential, and not DFT (90 atoms): 1 s on one shared H100.", "rev-vdW-DF2 relaxation of a slab in our DFT code, 5 runs (90 atoms): 45 to 148 s each on 16 vCPUs (AMD EPYC, Intel Xeon).", "rev-vdW-DF2 single point on a slab in our DFT code, with a search for lower electronic states, 4 runs (90 to 95 atoms): 34 to 449 s each on 16 vCPUs (AMD EPYC, Intel Xeon).", "a search for a fragment's poses with the learned potential PET-MAD (95 atoms): 1,141 s on 16 vCPUs (Intel Xeon).", "a search for a step's saddles with the learned potential PET-MAD (95 atoms): 1,343 s on 16 vCPUs (Intel Xeon).", "rev-vdW-DF2 search for a saddle and its ends in our DFT code, with the learned potential PET-MAD choosing the steps (95 atoms): 615 s on 16 vCPUs (AMD EPYC).", "r²SCAN+rVV10 single point on a slab in our DFT code, with a search for lower electronic states, 2 runs (90 to 95 atoms): 268 to 284 s each on 16 vCPUs (Intel Xeon).", "optB88-vdW single point on a slab in our DFT code, with a search for lower electronic states, 2 runs (90 to 95 atoms): 58 to 79 s each on 16 vCPUs (Intel Xeon).", "RPBE single point on a slab in our DFT code, with a search for lower electronic states, 2 runs (90 to 95 atoms): 112 to 146 s each on 16 vCPUs (Intel Xeon).", "rev-vdW-DF2 force constants of an adsorbate by finite differences in our DFT code (95 atoms): 843 s on 16 vCPUs (Intel Xeon)."]}